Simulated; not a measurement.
{"formula": "CaPtNpO6", "space_group": "P-31c", "property": "magnetic ground state among collinear orders", "method": {"name": "r²SCAN", "program": "dft", "known_error": "On compounds of Ce, Yb and the actinides in our tests, it told rightly whether a magnet has a net moment or is an antiferromagnet in 29 of 41, and gave moments to 30 of 43 that have no magnetic order."}, "notes": ["The moments are spins alone, and a site's is that within a sphere whose radius is about 0.4 of its atom's shortest bond.", "The values with spin–orbit coupling rest on a further run, with no atom moved and the spins started along c. All the others leave it out. A small change in an actinide's spin doesn't show that the coupling matters little.", "A partly filled 5f shell has several states in r²SCAN, and a calculation can end in one that is up to 0.1 eV per atom above the lowest, with another gap and another ranking of the magnetic orders.", "The moments on neptunium are the spins alone, without the orbital moment, which opposes the spin and is usually as large or larger. The real moments on neptunium, and their order, may be quite different, or they may vanish.", "This is the lowest state found from seven collinear starts.", "r²SCAN puts the filled 5f levels of neptunium too high and the empty ones too low, so the real gap may be much wider than r²SCAN's, as it was by 1.5 to 2 eV in our tests of three dioxides.", "With spin–orbit coupling a gap in r²SCAN is usually too narrow, so it needn't be nearer the real one than the gap without."], "caution": "Some of these results are doubtful; see the notes after them.", "values": {"magnetic_order": "ferromagnetic", "kind_of_order_is_decided_in_this_method": false, "net_moment_μB_per_formula_unit": 1.0, "magnetisation_T": 0.094, "site_moments_μB": {"Np": 1.06, "O": -0.05}, "with_spin_orbit": {"sizes_of_spin_moments_μB": {"Np": 0.97}, "net_spin_moment_μB_per_formula_unit": 0.94}, "without_it_on_the_same_k_points": {"sizes_of_spin_moments_μB": {"Np": 1.06}, "net_spin_moment_μB_per_formula_unit": 1.0}}, "structure": {"cell": {"a": 5.283, "c": 10.284}, "sites": [["Ca", "2b", 0, 0, 0], ["Pt", "2c", "1/3", "2/3", 0.25], ["Np", "2d", "2/3", "1/3", 0.25], ["O", "12i", 0.0089, 0.3569, 0.1408]], "relaxed_in": "r²SCAN", "starting_structure": "a calculated one from the Alexandria database"}, "ground_state": {"method": "r²SCAN", "program": "dft", "energy_above_hull_meV_per_atom": 33}, "notes_on_the_results": {"notes": ["The lowest orders that were compared lie within 1 meV per magnetic atom of each other, so in this method the crystal would order only below about 10 K, if at all, unless other pairs of spins couple more strongly.", "The magnetic order is undecided, since the lowest states are too close to rank with confidence. One of them has opposed spins and no net moment, and the values are for another."]}}